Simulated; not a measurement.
{"formula": "La7SnCl12", "space_group": "R-3", "property": "electric field gradients and quadrupole couplings", "method": {"name": "r²SCAN+rVV10", "program": "dft", "known_error": "In our tests on 74 crystals, 83 quadrupole couplings of various elements lay typically 10% from the measured ones, and within 25% four times in five, though small ones can be far off."}, "notes": ["The gradients are for atoms at rest. Vzz is the tensor's principal value of largest size. A coupling is the size of eQVzz/h, for the isotope's tabulated quadrupole moment Q (Stone, IAEA, INDC(NDS)-0833, 2021). A site's number counts its element's sites in the structure's order.", "Spin–orbit coupling is left out, which can move the gradients at and beside Sn. In our tests it moved some heavy elements' by next to nothing, and Bi's in Bi₂Se₃ by over half."], "caution": "Some of these results are doubtful; see the notes after them.", "values": {"sites": {"La1": {"Vzz_1e21_V_per_m2": 8.96, "asymmetry": 0.0, "isotope": "139La", "quadrupole_coupling_size_MHz": 44.6, "highest_NQR_line_MHz": 9.56}, "La2": {"Vzz_1e21_V_per_m2": -4.13, "asymmetry": 0.74, "isotope": "139La", "quadrupole_coupling_size_MHz": 20.6, "highest_NQR_line_MHz": 4.15}, "Sn": {"Vzz_1e21_V_per_m2": 5.15, "asymmetry": 0.0}, "Cl1": {"Vzz_1e21_V_per_m2": -4.65, "asymmetry": 0.66, "Vzz_axis": "at 82° to its shortest bond (to La)", "isotope": "35Cl", "quadrupole_coupling_size_MHz": 9.18, "highest_NQR_line_MHz": 4.91}, "Cl2": {"Vzz_1e21_V_per_m2": -0.93, "asymmetry": 0.45, "Vzz_axis": "at 71° to its shortest bond (to La)", "isotope": "35Cl", "quadrupole_coupling_size_MHz": 1.83, "highest_NQR_line_MHz": 0.946}}}, "structure": {"cell": {"a": 16.224, "c": 7.805}, "sites": [["La", "3a", 0, 0, 0], ["La", "18f", 0.0491, 0.1831, 0.266], ["Sn", "3b", 0, 0, 0.5], ["Cl", "18f", 0.051, 0.5995, 0.1548], ["Cl", "18f", 0.0528, 0.1957, 0.8786]], "relaxed_in": "r²SCAN+rVV10", "starting_structure": "a guess, made by putting other elements into a known structure and scaling its cell"}, "ground_state": {"method": "r²SCAN+rVV10", "program": "dft", "energy_above_hull_meV_per_atom": 87, "magnetic_order": "none", "kind_of_order_is_decided_in_this_method": false}, "notes_on_the_results": {"notes": ["By Löwdin's projections, Cl1's p orbital along the axis of Vzz holds 1.88 electrons, and the two across it 1.78 each on average; Cl2's p orbital along the axis of Vzz holds 1.81 electrons, and the two across it 1.79 each on average. These counts move charge from anions to cations, so they compare only between sites with like neighbours, and to about 0.03 electron. In our tests an imbalance of under 0.2 electron followed the gradient poorly.", "At La1, La2 and Sn, a coarser mesh of k-points may change the gradient by up to a quarter, or by 0.04 × 10²¹ V/m² where it is small.", "The remaining notes are on the crystal's structure and ground state.", "The crystal's relaxation moved far from the starting structure.", "A rougher run with a net moment of 2 μB held in the primitive cell lay 8.8 meV per atom lower, so a state with moments probably lies lower."]}, "run_times": {"this_property": ["r²SCAN+rVV10 single point with electric field gradients, 2 runs (20 atoms): 27 s (135 k-points) and 39 s (320 k-points) on 16 vCPUs (Intel Xeon).", "r²SCAN+rVV10 single point (20 atoms, 135 k-points): 34 s on 16 vCPUs (Intel Xeon).", "Together these used 27 vCPU-minutes."]}}